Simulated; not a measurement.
{"formula": "Y4C7", "space_group": "P2_1/c", "property": "Bader charges", "method": {"name": "r²SCAN, with Bader's analysis of the density", "program": "our DFT code", "known_error": "In our tests on over 100 crystals, our DFT code's and VASP's mean charges of an element differed by 0.01 e in the median, and by about 0.3 e at most, in perchlorates, where our DFT code's match a calculation with all the electrons."}, "notes": ["Sites are numbered by element in the order of the structure's list, and are given only where an element's atoms differ by 0.05 e or more.", "A Bader charge is not an oxidation state: in a salt it's usually smaller, and in an alloy it also counts how the atoms share the space.", "Our own script averages the atoms' charges, and gives any maximum of the density on a bond between two like atoms of a non-metal or metalloid to those atoms.", "The remaining notes are on the crystal's structure and ground state.", "In an intermetallic compound, boride, carbide or silicide of a transition metal, the gap in r²SCAN can be too wide as well as too narrow."], "values": {"mean_charges_e": {"Y": 1.93, "C": -1.1}, "charges_of_unlike_sites_e": {"Y1": 1.96, "Y2": 1.9, "Y3": 1.93, "Y4": 1.93, "C1": -0.66, "C2": -2.25, "C3": -0.78, "C4": -1.11, "C5": -0.96, "C6": -0.8, "C7": -1.16}, "mean_basin_volumes_Å3": {"Y": 14.0, "C": 14.7}}, "structure": {"cell": {"a": 3.708, "b": 12.607, "c": 13.778, "beta": 98.74}, "sites": [["Y", "4e", 0.1247, 0.0392, 0.3817], ["Y", "4e", 0.1326, 0.1959, 0.7896], ["Y", "4e", 0.2642, 0.7373, 0.4924], ["Y", "4e", 0.3008, 0.015, 0.1077], ["C", "4e", 0.1674, 0.6405, 0.3243], ["C", "4e", 0.2084, 0.1169, 0.95], ["C", "4e", 0.2456, 0.1101, 0.5484], ["C", "4e", 0.3033, 0.6515, 0.243], ["C", "4e", 0.3749, 0.671, 0.1521], ["C", "4e", 0.4099, 0.5837, 0.7714], ["C", "4e", 0.4147, 0.1043, 0.6396]], "relaxed_in": "r²SCAN", "starting_structure": "a calculated one from the Materials Project"}, "ground_state": {"method": "r²SCAN", "program": "our DFT code", "energy_above_hull_meV_per_atom": 0, "magnetic_order": "none"}, "run_times": {"this_property": ["Our DFT code, r²SCAN single point with Bader charges (44 atoms, 64 k-points): 36 s on 16 vCPUs (AMD EPYC)."]}}